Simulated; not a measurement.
{"reaction": "ZrCpMe3 → ZrCpMe2 + Me", "what": "Loss of Me from (cyclopentadienyl)trimethylzirconium as a radical, in the gas", "ligands": {"Cp": "cyclopentadienyl", "Me": "methyl"}, "about": "Each species is calculated as one uncharged molecule in vacuum, in its lowest form found, whatever its form in a real solid, liquid or vapour. Molecules are chosen to fill series, and some have never been made.", "series": ["Loss of Me from MCpMe3 as a radical, in the gas", "Loss of X from ZrCpX3 as a radical, in the gas", "Loss of Me from ZrMe3Z as a radical, in the gas", "Loss of Me from ZrMeₙCp₄₋ₙ as a radical, in the gas"], "method": {"program": "The DFT code, in Gaussian basis sets, with all electrons and scalar relativity (X2C).", "structures": "Shapes, conformers and spins were searched with the learned potential OrbMol-v2. The lowest few of each spin were then relaxed in PBE0-D3(BJ), which also gave the harmonic vibrations. That used x2c-TZVPPall on C and H, and the energies' basis on other atoms.", "energies": "Single points on those structures, each with a search for lower electronic states, in x2c-TZVPPall (quadruple zeta from K on) with added diffuse functions, and with no counterpoise correction. Open shells are unrestricted, and so is a singlet where that lowers it. Each species has the spin that is lowest in ωB97M-V, which is the main method. ωB97M(2) is a double hybrid. Its second-order term can fail badly for a partly filled d shell, above all in the first row.", "CCSD(T)": "On restricted Hartree–Fock orbitals, in x2c-TZVPPall, plus MP2's change on going to x2c-QZVPPall with added diffuse functions. Hf to Hg instead have cc-pwCVTZ-PP and cc-pwCVQZ-PP, with core potentials. The valence is correlated, with any shells just under it, and the rest is frozen. It isn't extrapolated to a complete basis.", "thermal_terms": "An ideal gas at 1 bar, of rigid rotors with PBE0-D3(BJ)'s unscaled harmonic vibrations. The entropy of modes under about 100 cm⁻¹ is damped by Grimme's formula. Only one conformer counts, so entropies and free energies of floppy molecules are rough. All the methods share these terms, and the spin–orbit shift.", "charges_and_bond_orders": "Intrinsic charges and spin populations come from the DFT code's own form of intrinsic atomic orbitals, and bond orders are Wiberg–Mayer indices in similar orbitals.", "spin_orbit_coupling": "Its shift is that of self-consistent two-component PBE0, in a triple-zeta basis with spin–orbit core potentials on heavy atoms. A light degenerate radical has its first-order lowering instead, and a free F, Cl or Br atom has its hydride's shift plus that lowering (an atom's from the DFT code's built-in PBE atom)."}, "check_against_measurements": "This reaction counts as unchecked, as the check had too few cases like it. On 30 measured transition metals' bond enthalpies (nearly all to F, Cl or methyl, and none of them to Zr or Hf), ωB97M-V is off by a mean of 18 kJ/mol (4.8%), and passes the marks that were set beforehand.", "check_of_the_search": "Of 139 random reactions that were searched again, with 2.5 times the effort and other random starts, 0 of 263 species and 2 of 32 saddles came out over 4 kJ/mol lower. The largest fall in a barrier was 41 kJ/mol (13%). The reaction enthalpies moved by a mean of 0.1 kJ/mol (0.04%). That leaves out 1 whose repeat hadn't ended.", "products_less_reactants": {"enthalpy_at_298_K_kJ_per_mol": {"ωB97M-V": 304.2, "PBE0-D3(BJ)": 293.3, "r²SCAN-D4": 282.9, "ωB97M(2)": 304.1, "CCSD(T)": 301.6}, "agreement": "The 5 values agree on its sign. They span 21 kJ/mol, or 7% of ωB97M-V's.", "its_parts_kJ_per_mol": {"ωB97M-V electronic energy": 315.2, "spin–orbit shift": -0.1, "PBE0-D3(BJ) zero-point energy": -15.2, "heating to 298 K": 4.2}, "PBE0-D3(BJ)_entropy_at_298_K_J_per_mol_K": 160, "ωB97M-V_Gibbs_energy_at_1_bar_kJ_per_mol": {"298 K": 256, "500 K": 224, "700 K": 192}, "D3(BJ)_dispersion's_part_of_PBE0's_value_kJ_per_mol": 11.8}, "the_broken_bond_in_PBE0-D3(BJ)": {"ligand": "Me", "distances_Å": {"Zr–C": 2.234}, "bond_order": 0.85, "relaxed_force_constant_N_per_m": 171, "ligand's_intrinsic_charge_e": -0.39, "ligand's_Bader_charge_e": -0.57, "electronic_energy_to_part_the_unrelaxed_fragments_kJ_per_mol": 355, "their_relaxation_afterwards_kJ_per_mol": {"the rest": -11, "the ligand": -39}}, "ceilings_on_the_rate": {"method": "A rough ceiling, as no path was searched: the equilibrium constant, times the rate at which the two products would rejoin if every collision of hard spheres 5 Å across did so, and at most kT/h. A barrier to rejoining, a change of spin or the need to line up makes the real rate lower, perhaps by powers of ten. It's the forward rate alone, in the high-pressure limit, so a small molecule at a reactor's pressure can be far slower, and a surface far faster. The rates aren't checked against measurements, and an error of 10 kJ/mol changes one 8-fold at 300 °C. The methods share their entropies, whose error can be tenfold too, and isn't in the spread.", "200 °C": {"log10_of_the_rate_per_s": {"ωB97M-V": -15.2, "PBE0-D3(BJ)": -14.0, "r²SCAN-D4": -12.8, "ωB97M(2)": -15.2, "CCSD(T)": -14.9}, "spread_across_methods_in_powers_of_ten": 2.3, "in_ωB97M-V": {"set_by": "the products' parting", "ΔH_kJ_per_mol": 304, "log10_of_the_prefactor_of_exp(−ΔH/RT)_per_s": 18.3}}, "300 °C": {"log10_of_the_rate_per_s": {"ωB97M-V": -9.4, "PBE0-D3(BJ)": -8.4, "r²SCAN-D4": -7.4, "ωB97M(2)": -9.4, "CCSD(T)": -9.1}, "spread_across_methods_in_powers_of_ten": 1.9, "in_ωB97M-V": {"set_by": "the products' parting", "ΔH_kJ_per_mol": 303, "log10_of_the_prefactor_of_exp(−ΔH/RT)_per_s": 18.2}}, "400 °C": {"log10_of_the_rate_per_s": {"ωB97M-V": -5.3, "PBE0-D3(BJ)": -4.5, "r²SCAN-D4": -3.6, "ωB97M(2)": -5.3, "CCSD(T)": -5.1}, "spread_across_methods_in_powers_of_ten": 1.7, "in_ωB97M-V": {"set_by": "the products' parting", "ΔH_kJ_per_mol": 302, "log10_of_the_prefactor_of_exp(−ΔH/RT)_per_s": 18.1}}}, "species": [{"species": "ZrCpMe3", "name": "(cyclopentadienyl)trimethylzirconium", "formula": "C8H14Zr", "spin": "singlet", "starts_relaxed": {"by the learned potential": 24, "by DFT, until clearly higher": 1}, "in_PBE0-D3(BJ)": {"bonds_to_the_centre": [{"ligand": "Cp", "count": 1, "binds": "by 5 of its 5 possible donor atoms", "distances_Å": {"Zr–C": [2.513, 2.517, 2.517, 2.517, 2.518]}, "sum_of_those_bonds'_orders": 1.21, "ligand's_intrinsic_charge_e": -0.28}, {"ligand": "Me", "count": 3, "distances_Å": {"Zr–C": 2.233}, "bond_order": 0.85, "relaxed_force_constant_N_per_m": 171, "ligand's_intrinsic_charge_e": -0.39}], "angles_degrees": {"C–Zr–C": [107], "C–Zr–Cp": [112]}, "centre's_charge_e": {"intrinsic": 1.45, "Bader": 2.2}, "dipole_moment_D": 1.08, "highest_filled_level_eV": -7.04, "orbital_gap_eV": 6.19, "zero_point_energy_kJ_per_mol": 488.2, "entropy_at_298_K_J_per_mol_K": 481, "strongest_harmonic_infrared_bands_[cm⁻¹,km/mol]": [[474, 80], [487, 54], [533, 104], [822, 170], [1156, 64]], "atoms_Å": "Zr 0.000 0.000 0.000; C -1.594 -1.463 -1.289; C -0.719 -2.331 -0.603; C 0.575 -2.169 -1.140; C 0.500 -1.195 -2.158; C -0.836 -0.760 -2.249; H -2.650 -1.348 -1.101; H -0.988 -2.985 0.213; H 1.463 -2.689 -0.817; H 1.325 -0.830 -2.751; H -1.208 -0.002 -2.922; C 1.540 -0.641 1.485; H 2.539 -0.766 1.054; H 1.603 0.175 2.220; H 1.302 -1.556 2.035; C -1.834 0.564 1.144; H -1.504 1.300 1.892; H -2.309 -0.260 1.686; H -2.606 1.045 0.534; C 0.768 1.863 -0.961; H 0.903 2.588 -0.145; H 0.088 2.315 -1.689; H 1.741 1.742 -1.450"}}, {"species": "ZrCpMe2", "name": "(cyclopentadienyl)dimethylzirconium", "formula": "C7H11Zr", "spin": "doublet", "⟨S²⟩_in_ωB97M-V": 0.752, "starts_relaxed": {"by the learned potential": 24, "by DFT, until clearly higher": 2}, "in_PBE0-D3(BJ)": {"bonds_to_the_centre": [{"ligand": "Cp", "count": 1, "binds": "by 5 of its 5 possible donor atoms", "distances_Å": {"Zr–C": [2.444, 2.49, 2.491, 2.534, 2.535]}, "sum_of_those_bonds'_orders": 1.3, "ligand's_intrinsic_charge_e": -0.32}, {"ligand": "Me", "count": 2, "distances_Å": {"Zr–C": 2.235}, "bond_order": 0.82, "relaxed_force_constant_N_per_m": 148, "ligand's_intrinsic_charge_e": -0.42}], "angles_degrees": {"C–Zr–C": [115], "C–Zr–Cp": [118]}, "centre's_charge_e": {"intrinsic": 1.17, "Bader": 1.78}, "centre's_intrinsic_spin_population": 0.99, "dipole_moment_D": 1.08, "highest_filled_level_eV": -4.53, "orbital_gap_eV": 3.25, "zero_point_energy_kJ_per_mol": 394.7, "entropy_at_298_K_J_per_mol_K": 446, "strongest_harmonic_infrared_bands_[cm⁻¹,km/mol]": [[501, 63], [521, 50], [805, 95], [1036, 34], [1144, 58]], "atoms_Å": "Zr 0.000 0.000 0.000; C -2.086 -1.189 -0.664; C -2.347 0.168 -0.943; C -2.363 0.872 0.279; C -2.112 -0.047 1.318; C -1.918 -1.324 0.736; H -2.000 -1.981 -1.390; H -2.500 0.599 -1.921; H -2.531 1.932 0.394; H -2.051 0.185 2.370; H -1.726 -2.243 1.268; C 1.105 0.604 1.847; H 2.150 0.277 1.744; H 1.116 1.706 1.857; H 0.755 0.279 2.828; C 1.149 -1.275 -1.432; H 1.172 -0.726 -2.388; H 2.188 -1.336 -1.077; H 0.818 -2.290 -1.655"}}, {"species": "Me", "name": "methyl radical", "formula": "CH3", "smiles": "[CH3]", "spin": "doublet", "⟨S²⟩_in_ωB97M-V": 0.753}], "run_times": ["search over shapes, conformers and spins, with the learned potential OrbMol-v2, 3 runs (4 to 23 atoms): 14 to 110 s each on 4 vCPUs (AMD EPYC).", "PBE0-D3(BJ) relaxations and vibrations, in the DFT code, 2 runs (19 to 23 atoms): 274 to 731 s each on 8 vCPUs (AMD EPYC).", "single points in four functionals, with PBE0's charges and bond orders, in the DFT code, 2 runs (19 to 23 atoms): 214 to 356 s each on 8 vCPUs (AMD EPYC).", "PBE0-D3(BJ) relaxations and vibrations, in the DFT code (4 atoms): 14 s on 4 vCPUs (Intel Xeon).", "single points in four functionals, with PBE0's charges and bond orders, in the DFT code (4 atoms): 15 s on 4 vCPUs (AMD EPYC).", "PBE0 single points without and with spin–orbit coupling, in the DFT code, 2 runs (19 to 23 atoms): 19 to 145 s each on 8 vCPUs (AMD EPYC).", "CCSD(T) in a triple-zeta basis, and MP2 in a quadruple-zeta one, in the DFT code, 2 runs (19 to 23 atoms): 528 to 1,482 s each on 32 vCPUs (AMD EPYC).", "CCSD(T) in a triple-zeta basis, and MP2 in a quadruple-zeta one, in the DFT code, in which at least one calculation stopped for want of memory (19 atoms): 417 s on 16 vCPUs (AMD EPYC).", "PBE0 single points without and with spin–orbit coupling, in the DFT code (4 atoms): 3 s on 4 vCPUs (AMD EPYC).", "CCSD(T) in a triple-zeta basis, and MP2 in a quadruple-zeta one, in the DFT code (4 atoms): 4 s on 4 vCPUs (AMD EPYC).", "PBE0-D3(BJ) single points of the two unrelaxed fragments, in the DFT code (19 atoms): 23 s on 8 vCPUs (AMD EPYC)."]}